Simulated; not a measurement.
{"material": "amorphous Si₅₀Te₅₀", "family": "selector and phase-change alloys", "design": {"base": "Si", "second": "Te", "second_percent": 50, "third": null, "third_percent": 0, "fourth": null, "fourth_percent": 0}, "nominal_atomic_percent": {"Si": 50.0, "Te": 50.0}, "method": "One cell of this glass, which learned potentials quenched from the melt and DFT then relaxed. One cell's values scatter about the glass's. The melts were cooled under a load, which was chosen to bring six trial glasses near their measured densities. So fast a quench leaves more disorder than a real glass has, and the composition may really crystallise or unmix. VASP then calculated the cells in r²SCAN+rVV10 at one k-point, without spin. A cell counts as relaxed if no force is over 0.15 eV/Å. A learned potential proposes how the ions follow a strain or a field, and directions in which it slides are pinned. That can leave one cell's modulus a fifth too high. The moduli are Voigt's averages, an upper bound. Neighbours are counted within 0.4 Å of the sum of their covalent radii but not across four-membered rings, and their means are over the atoms. The mean bond length averages each kind of bond's median. The formation energy is from the elements' crystals and molecules, whose runs had their own cutoff and k-meshes, with no correction. The electrons' responses are plain r²SCAN's. The spectrum is of independent electrons on a finer mesh, with the empty bands raised by HSE06's shift. Tauc's line is fitted where α is 100,000 to 400,000 per cm. The index is at 1550 nm, from that spectrum alone. The index leaves out the defects' absorption, below the Tauc gap or under 0.25 eV in r²SCAN. A nearly gapless cell's index can be a fifth from the others'.", "check_against_measurements": {"summary": "Against measurements on chalcogenide films and glasses, this method's mean error, and its root-mean-square error in a change, were: density 3% low and 4% (32 cases, and 1 with no value); Young's modulus 14% low and 20% (32 cases); index 7% high and 11% (18 cases); dielectric constant κ 4% high and 24% (8 cases, and 2 with no value); Tauc gap 22% low and 29% (27 cases). Over amorphous materials of all sorts, they were 1% high and 2% for 50 bond lengths, and 1% high and 13% for 53 coordination numbers. Between like materials the Tauc gap did no better than predicting no change. There were too few cases to judge dielectric constant κ. No formation energy or thermal conductivity was compared.", "properties": {"density": {"bar": "met", "least_change_taken_as_resolved": "10%"}, "Young's modulus": {"bar": "missed, with an error in a change of 20%, against a bar of 13% and 44% for predicting no change", "least_change_taken_as_resolved": "22%"}, "refractive index": {"bar": "missed, with an error in a change of 11%, against a bar of 3.5% and 22% for predicting no change", "least_change_taken_as_resolved": "13%"}, "mean bond length": {"bar": "missed, with an error in a change of 2.7% among films, against a bar of 2% and 22% for predicting no change", "least_change_taken_as_resolved": "4%"}, "mean coordination number": {"bar": "missed, with an error in a change of 13% (15% among films), against a bar of 10% and 69% for predicting no change", "least_change_taken_as_resolved": "17%"}}, "failed": {"Tauc gap, between like materials": "an error in a change of 29%, against a bar of 9% and 24% for predicting no change"}}, "atoms_in_the_cell": {"Si": 50, "Te": 50}, "density_g_per_cm3": 4.081, "youngs_modulus_gpa": 31.139, "mean_coordination": 3.02, "mean_bond_length_angstrom": 2.484, "formation_energy_ev_per_atom": 0.065, "static_dielectric_constant": 11.558, "refractive_index": 3.213, "tauc_gap_ev": 1.02, "bulk_modulus_gpa": 21.055, "shear_modulus_gpa": 12.421, "electronic_dielectric_constant": 9.221, "hse06_gap_between_levels_at_gamma_ev": 1.03, "failures": [], "structure_from_the_learned_potential": {"cubic_cell_side_angstrom": 14.715, "positions_angstrom": {"Si": [[4.481, 11.587, 5.538], [11.219, 10.551, 8.736], [11.885, 4.971, 14.517], [4.645, 5.891, 3.836], [3.754, 4.168, 14.526], [13.797, 0.842, 9.711], [8.189, 5.367, 2.423], [0.051, 2.73, 0.26], [9.095, 14.065, 7.03], [5.518, 14.564, 7.792], [2.818, 6.229, 10.584], [5.405, 4.04, 12.739], [3.361, 10.085, 14.287], [11.118, 11.779, 4.367], [11.975, 12.271, 11.536], [7.419, 1.059, 7.17], [2.267, 2.177, 14.409], [1.305, 6.208, 8.816], [11.979, 12.693, 9.22], [5.923, 12.304, 7.253], [4.061, 13.39, 1.507], [10.287, 14.276, 9.028], [4.46, 4.151, 2.126], [13.385, 7.534, 7.277], [12.008, 1.778, 2.781], [8.906, 10.584, 8.777], [5.385, 9.672, 4.51], [4.665, 1.162, 4.702], [10.67, 14.525, 2.701], [11.873, 9.271, 6.849], [9.263, 8.651, 11.606], [14.262, 4.983, 0.071], [7.291, 1.053, 10.771], [3.553, 8.612, 7.463], [10.355, 4.646, 2.998], [7.706, 11.7, 10.461], [1.734, 7.065, 12.513], [14.417, 0.338, 11.997], [8.735, 13.854, 10.772], [9.045, 10.732, 4.972], [14.295, 4.645, 8.979], [8.206, 11.855, 6.894], [14.306, 6.261, 12.864], [2.803, 6.344, 14.434], [2.727, 0.678, 1.485], [3.31, 2.288, 3.138], [2.284, 6.737, 6.759], [8.928, 6.606, 12.8], [11.332, 6.992, 0.713], [14.384, 1.9, 2.434]], "Te": [[6.914, 2.279, 5.042], [11.817, 12.361, 2.024], [11.087, 14.171, 5.361], [2.661, 11.263, 1.749], [0.539, 14.26, 2.11], [3.392, 0.742, 6.792], [11.428, 1.763, 9.525], [5.973, 8.552, 6.68], [8.762, 7.368, 0.582], [12.943, 8.302, 14.044], [5.397, 11.272, 9.481], [10.229, 13.545, 12.825], [7.734, 10.347, 12.619], [11.713, 9.63, 11.116], [3.853, 4.881, 6.041], [3.573, 8.194, 3.488], [7.104, 6.393, 4.363], [4.241, 11.945, 12.875], [10.712, 4.916, 12.257], [4.297, 8.138, 9.871], [3.822, 3.894, 10.732], [5.018, 0.214, 10.216], [12.95, 1.439, 13.738], [4.774, 7.989, 14.5], [11.103, 3.052, 4.815], [7.379, 10.378, 3.07], [2.404, 10.811, 6.785], [14.229, 12.571, 12.574], [1.105, 6.348, 1.626], [6.875, 3.461, 1.539], [10.624, 3.075, 0.955], [1.118, 3.04, 4.219], [9.769, 8.429, 5.704], [8.574, 8.09, 9.254], [6.716, 6.003, 11.738], [6.031, 13.015, 0.002], [14.188, 13.46, 8.351], [5.276, 13.513, 3.807], [0.108, 8.424, 9.171], [13.181, 10.643, 5.203], [8.476, 0.092, 1.834], [11.966, 6.565, 3.093], [1.471, 9.565, 12.682], [0.26, 7.204, 5.314], [2.15, 0.772, 12.31], [12.128, 5.466, 7.971], [0.53, 2.417, 8.327], [7.963, 2.735, 8.988], [14.053, 4.201, 11.418], [7.001, 2.067, 13.06]]}}, "structure_relaxed_by_dft": {"cubic_cell_side_angstrom": 14.686, "positions_angstrom": {"Si": [[4.534, 11.534, 5.488], [11.294, 10.37, 8.912], [11.783, 5.181, 0.014], [4.621, 5.936, 3.71], [3.714, 4.213, 14.398], [13.776, 0.785, 9.748], [8.285, 5.296, 2.249], [0.001, 2.928, 0.133], [9.168, 14.04, 7.053], [5.557, 14.525, 7.719], [2.805, 6.14, 10.51], [5.391, 4.014, 12.661], [3.262, 10.044, 14.119], [11.134, 11.812, 4.394], [11.933, 12.158, 11.682], [7.482, 1.049, 7.139], [2.225, 2.278, 14.283], [1.321, 6.097, 8.723], [11.972, 12.549, 9.359], [5.993, 12.267, 7.186], [3.995, 13.389, 1.431], [10.297, 14.158, 9.094], [4.387, 4.192, 2.02], [13.337, 7.457, 7.273], [12.181, 1.877, 2.873], [8.988, 10.575, 8.794], [5.421, 9.631, 4.44], [4.681, 1.228, 4.633], [10.79, 14.618, 2.817], [11.847, 9.227, 6.909], [9.274, 8.586, 11.609], [14.122, 5.188, 14.445], [7.277, 1.026, 10.76], [3.52, 8.566, 7.355], [10.165, 4.445, 3.448], [7.725, 11.657, 10.446], [1.56, 6.894, 12.357], [14.343, 0.329, 12.042], [8.718, 13.802, 10.814], [9.081, 10.709, 4.976], [14.296, 4.513, 8.959], [8.28, 11.835, 6.889], [13.945, 6.341, 12.376], [2.718, 6.351, 14.268], [2.753, 0.775, 1.377], [3.301, 2.343, 3.06], [2.247, 6.682, 6.667], [8.902, 6.579, 12.831], [11.136, 7.237, 0.903], [14.427, 1.969, 2.275]], "Te": [[6.992, 2.242, 4.982], [11.829, 12.398, 2.07], [11.178, 14.201, 5.442], [2.524, 11.291, 1.587], [0.581, 14.304, 1.936], [3.458, 0.847, 6.76], [11.396, 1.682, 9.594], [5.946, 8.516, 6.623], [8.549, 7.462, 0.518], [12.39, 9.13, 0.047], [5.456, 11.213, 9.393], [10.15, 13.468, 12.901], [7.671, 10.256, 12.565], [11.782, 9.454, 11.405], [3.844, 4.884, 5.932], [3.519, 8.234, 3.442], [7.066, 6.364, 4.15], [4.295, 11.892, 12.775], [10.637, 4.812, 12.445], [4.28, 8.056, 9.763], [3.898, 3.834, 10.579], [5.013, 0.186, 10.153], [12.87, 1.492, 13.733], [4.681, 7.97, 14.438], [12.052, 2.981, 5.068], [7.448, 10.401, 3.055], [2.424, 10.833, 6.739], [14.164, 12.56, 12.751], [0.963, 6.4, 1.429], [6.75, 3.449, 1.505], [10.622, 3.198, 1.182], [1.083, 3.012, 4.16], [9.743, 8.408, 5.752], [8.662, 8.073, 9.215], [6.738, 5.959, 11.677], [6.02, 12.887, 0.02], [14.187, 13.299, 8.491], [5.193, 13.493, 3.764], [0.201, 8.384, 9.047], [13.142, 10.591, 5.247], [8.567, 0.157, 1.962], [11.732, 6.483, 3.226], [1.436, 9.442, 12.476], [0.163, 7.015, 5.267], [2.125, 0.766, 12.26], [12.08, 5.464, 8.156], [0.417, 2.27, 8.147], [7.954, 2.724, 8.985], [14.299, 3.966, 11.376], [6.937, 1.993, 13.055]]}}, "run_times": ["melt and quench on a learned NEP in LAMMPS, and an anneal on PET-MAD-S 1.6, 6 runs (100 atoms): 1,056 to 1,274 s each on 4 vCPUs (AMD EPYC).", "r²SCAN+rVV10 relaxation in VASP, 6 runs (100 atoms): 402 to 886 s each on 16 vCPUs (AMD EPYC, Intel Xeon).", "r²SCAN response to a field in VASP, 4 runs (100 atoms): 1,320 to 2,054 s each on 16 vCPUs (AMD EPYC, Intel Xeon).", "r²SCAN+rVV10 force constants in VASP, 4 runs (100 atoms): 389 to 677 s each on 16 vCPUs (AMD EPYC, Intel Xeon).", "r²SCAN+rVV10 elastic constants in VASP, 6 runs (100 atoms): 600 to 1,392 s each on 16 vCPUs (AMD EPYC, Intel Xeon).", "HSE06 levels in VASP, 4 runs (100 atoms): 135 to 201 s each on 16 vCPUs (AMD EPYC, Intel Xeon).", "r²SCAN optical spectrum in VASP, 4 runs (100 atoms): 423 to 1,010 s each on 16 vCPUs (AMD EPYC, Intel Xeon)."]}